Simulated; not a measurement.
{"formula": "AgCuF6", "space_group": "P312", "property": "phonon spectrum", "method": {"name": "harmonic phonons by finite displacements in r²SCAN", "program": "The DFT code for the forces and phonopy 4.13 for the dynamical matrices, with our own scripts for the force constants, their interpolation and the sums", "known_error": "In our tests of r²SCAN on magnetic insulators, mostly with a U, the highest optical frequency at Γ, without any longitudinal shift, was typically 1% from the measured one and at worst 35% (17 crystals), and the entropy, which lacks the spins' part, up to 22% too low (4). Those tests had phonopy's usual interpolation, and not this one, which hasn't been tested against measurement. It's least sure for the softest sound waves, which it can make too stiff or too soft, and so for the displacements, above all in layers, chains or molecules."}, "notes": ["The force constants are from frozen waves at 4 distinct wavevectors, on a superlattice that is at least 9 Å across.", "The LO–TO splitting is from Born charges and ε∞ found by perturbation theory with PBEsol+U, on the crystal as relaxed in PBEsol+U, with a U of 5 eV on Ag and 7 eV on Cu, so the longitudinal modes and the highest frequency are less sure than the rest.", "The optical frequencies at Γ are without the shift of the longitudinal modes.", "On a superlattice under 10 Å across the displacements may be off by 5% or more, since it has few of the long waves on which they rest.", "The sums over the modes are given whether or not the crystal survives to each temperature, and leave out anharmonicity, thermal expansion and the spins' part.", "The forces are those of its calculated ferrimagnetic order at 0 K.", "An instability between the calculated wavevectors could be missed, as could a weak one to a uniform strain.", "The Debye temperature is that of a Debye spectrum with the same mean frequency, and can lie far from the usual one, which rests on the sound waves.", "The remaining notes are on the crystal's structure and ground state.", "r²SCAN can choose the wrong magnetic order, or give one to a crystal that really has none."], "caution": "The crystal's structure or ground state is in some doubt; see the notes after the results.", "values": {"has_imaginary_modes": false, "highest_frequency_cm-1": 551, "optical_frequencies_at_gamma_cm-1": [138, 138, 154, 198, 198, 233, 236, 236, 269, 303, 303, 308, 333, 333, 355, 444, 444, 473, 486, 489, 489], "highest_longitudinal_frequency_at_gamma_cm-1": 551, "frequencies_at_zone_boundary_cm-1": {"M": [65, 90, 113, 129, 137, 160, 171, 188, 227, 249, 251, 259, 285, 289, 298, 307, 369, 374, 418, 445, 490, 495, 498, 522], "A": [87, 87, 134, 134, 142, 152, 180, 180, 229, 229, 251, 267, 288, 288, 307, 317, 356, 356, 424, 424, 497, 497, 522, 525], "L": [97, 104, 122, 125, 136, 147, 159, 182, 203, 212, 265, 274, 295, 296, 303, 329, 355, 373, 432, 450, 478, 492, 501, 502]}, "dispersion_cm-1": {"(ζ, 0, 0)": {"ζ = 0": [0, 0, 0, 138, 138, 154, 198, 200, 233, 236, 236, 269, 303, 304, 308, 333, 337, 355, 444, 448, 473, 486, 489, 521], "ζ = 1/8*": [24, 35, 44, 136, 138, 152, 199, 200, 226, 234, 243, 269, 298, 300, 307, 332, 344, 356, 443, 443, 479, 486, 492, 520], "ζ = 1/4*": [44, 65, 84, 126, 137, 154, 192, 200, 222, 236, 248, 267, 290, 294, 304, 324, 358, 361, 434, 442, 487, 490, 496, 518], "ζ = 3/8*": [58, 86, 115, 116, 136, 158, 179, 193, 224, 243, 250, 263, 286, 291, 300, 312, 367, 369, 423, 443, 489, 496, 497, 520], "ζ = 1/2": [65, 90, 113, 129, 137, 160, 171, 188, 227, 249, 251, 259, 285, 289, 298, 307, 369, 374, 418, 445, 490, 495, 498, 522]}, "(ζ, ζ, 0)": {"ζ = 0": [0, 0, 0, 138, 138, 154, 198, 200, 233, 236, 236, 269, 303, 304, 308, 333, 337, 355, 444, 448, 473, 486, 489, 521], "ζ = 1/6*": [56, 71, 93, 124, 132, 156, 187, 201, 223, 237, 249, 266, 288, 292, 302, 326, 348, 373, 426, 447, 485, 493, 502, 514], "ζ = 1/4*": [81, 93, 109, 124, 126, 151, 180, 195, 230, 243, 251, 261, 281, 288, 296, 320, 346, 388, 414, 452, 488, 495, 507, 510], "ζ = 1/3*": [93, 99, 114, 123, 124, 137, 186, 193, 235, 245, 249, 260, 277, 284, 297, 320, 342, 395, 411, 455, 488, 500, 503, 510], "ζ = 1/2": [65, 90, 113, 129, 137, 160, 171, 188, 227, 249, 251, 259, 285, 289, 298, 307, 369, 374, 418, 445, 490, 495, 498, 522]}, "(0, 0, ζ)": {"ζ = 0": [0, 0, 0, 138, 138, 155, 198, 198, 236, 236, 236, 269, 303, 303, 308, 333, 333, 355, 444, 444, 473, 489, 489, 551], "ζ = 1/8*": [29, 33, 45, 126, 148, 157, 195, 197, 234, 237, 239, 268, 289, 306, 308, 335, 342, 351, 432, 450, 478, 487, 493, 549], "ζ = 1/4*": [52, 68, 87, 113, 156, 161, 189, 193, 232, 234, 246, 266, 281, 303, 303, 340, 341, 356, 419, 446, 489, 492, 497, 544], "ζ = 3/8*": [71, 100, 102, 122, 155, 160, 179, 186, 230, 230, 251, 266, 282, 296, 303, 327, 348, 362, 415, 436, 494, 498, 508, 536], "ζ = 1/2": [87, 87, 134, 134, 142, 152, 180, 180, 229, 229, 251, 267, 288, 288, 307, 317, 356, 356, 424, 424, 497, 497, 522, 525]}}, "density_of_states": {"bin_width_cm-1": 40, "percent_of_modes": [0, 3, 9, 13, 7, 8, 9, 13, 7, 4, 4, 4, 16, 1]}, "mean_frequency_cm-1": 284, "mean_frequency_by_element_cm-1": {"Ag": 198, "Cu": 279, "F": 300}, "debye_temperature_of_the_mean_frequency_K": 545, "widest_gap_cm-1": 18, "branch_groups": [{"branches": 18, "range_cm-1": [0, 395], "kinetic_energy_percent": {"F": 72, "Ag": 15, "Cu": 13}}, {"branches": 2, "range_cm-1": [411, 455], "kinetic_energy_percent": {"F": 91}}, {"branches": 4, "range_cm-1": [473, 551], "kinetic_energy_percent": {"F": 82, "Cu": 15}}], "zero_point_energy_meV_per_atom": 52.9, "vibrational_free_energy_meV_per_atom": {"50 K": 53, "100 K": 51, "200 K": 40, "298 K": 21, "600 K": -78, "1000 K": -265}, "vibrational_entropy_J_per_K_mol_atoms": {"50 K": 1.4, "100 K": 5.7, "200 K": 15.1, "298 K": 22.8, "600 K": 38.6, "1000 K": 51.0}, "isochoric_heat_capacity_J_per_K_mol_atoms": {"50 K": 3.4, "100 K": 9.5, "200 K": 17.5, "298 K": 20.9, "600 K": 23.8, "1000 K": 24.5}, "isochoric_specific_heat_at_298_K_J_per_g_K": 0.586, "mean_on_site_force_constant_N_per_m": {"Ag": 347, "Cu": 371, "F": 120}, "rms_displacement_along_one_axis_at_298_K_Å": {"Ag": 0.073, "Cu": 0.074, "F": 0.105}, "rms_displacement_along_one_axis_at_0_K_Å": {"Ag": 0.034, "Cu": 0.038, "F": 0.062}, "rms_displacement_by_axis_at_298_K_Å": {"Ag": {"c": 0.068, "perpendicular to c": 0.075}, "Cu": {"c": 0.071, "perpendicular to c": 0.076}, "F": {"c": 0.108, "perpendicular to c": 0.104}}}, "structure": {"cell": {"a": 4.852, "c": 4.649}, "sites": [["Ag", "1a", 0, 0, 0], ["Cu", "1d", "1/3", "2/3", 0.5], ["F", "6l", 0.019, 0.3515, 0.2635]], "relaxed_in": "r²SCAN", "starting_structure": "a calculated one from the Alexandria database"}, "ground_state": {"method": "r²SCAN", "program": "dft", "energy_above_hull_meV_per_atom": 12, "magnetic_order": "ferrimagnetic"}, "notes_on_the_results": {"notes": ["For the interpolation, each force constant, apart from the dipoles' part, which is summed by Ewald's method, is shared among its pair's periodic images, with weights that fall as the seventh power of their distance, and the shares are then adjusted to meet Born and Huang's conditions of rotational invariance and zero stress. That leaves the modes at the superlattice's own wavevectors as they were calculated.", "The zone's boundary is listed only where a wave doubles the cell. The softest mode there has 43% of its kinetic energy on Ag, 38% on F and 19% on Cu, and moves the atoms mostly perpendicular to c. F moves furthest.", "The dispersion's lines are in the reciprocal axes of the conventional cell, and run from Γ up to the wave that doubles the primitive cell. A point with * is interpolated, which is least sure for the lowest branches, and can make a real mode imaginary, or an imaginary one real. At ζ = 0 the longitudinal modes have their shift for that direction. On a superlattice under 10 Å across, a low mode with * can be off by half or more, as one was in our test of HfVGe.", "The remaining notes are on the crystal's structure and ground state.", "Another structure of this formula, one from Alexandria in space group R-3, lies 11 meV per atom below the crystal.", "Without a U, the gap in r²SCAN of a compound with moments on an open d shell can be several times too narrow."]}, "run_times": {"this_property": ["r²SCAN single point (8 atoms, 648 k-points, spin-polarised): 41 s on 4 vCPUs (AMD EPYC).", "r²SCAN single point, 39 runs (spin-polarised): from 22 s (8 atoms, 648 k-points) to 89 s (16 atoms, 324 k-points) on 16 vCPUs, summing to 29 min.", "PBEsol+U single point, 2 runs (8 atoms, spin-polarised): 8 s (5×5×5 k-mesh) and 15 s (8×8×8 k-mesh) on 4 vCPUs (AMD EPYC).", "PBEsol+U relaxation (8 atoms, 252 k-points, spin-polarised, 6 steps): 21 s on 4 vCPUs (AMD EPYC).", "PBEsol+U single point with band energies, 3 runs (8 atoms, 8×8×8 k-mesh, spin-polarised): from 11 s (bands at 30 k-points) to 29 s (bands at 141 k-points) on 4 vCPUs (AMD EPYC), summing to 52 s.", "PBEsol+U DFPT permittivity and Born charges with their ground state (8 atoms, 7×7×7 k-mesh, further k-points of its own for the field's response, spin-polarised): 26 s on 16 vCPUs (AMD EPYC).", "phonopy, phonon spectrum and thermal properties from given force constants (8 atoms): 3 s on 4 vCPUs (AMD EPYC).", "phonopy, phonon spectrum and thermal properties from given force constants (8 atoms): 16 s on 1 vCPU (Intel Xeon).", "phonopy, phonon density of states from given force constants (8 atoms): 7 s on 1 vCPU (Intel Xeon).", "phonopy, phonon dispersion from given force constants (8 atoms): 1 s on 1 vCPU (Intel Xeon).", "Together these used 8.0 vCPU-hours."]}}